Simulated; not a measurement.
{"material": "VPt₂ on Cd₂SeTe(001)", "family": "metallic compounds on III–V and II–VI semiconductors", "design": {"semiconductor": "Cd2SeTe", "face": "(001)", "contact": "VPt2"}, "name": "VPt₂ on Cd₂SeTe(001)", "semiconductor": "Cd2SeTe", "semiconductor_face": "(001)", "contact": "VPt2", "contact_structure": "relaxed from COD 1538092", "contact_space_group": "Immm", "spin": "none, so any magnetic order is left out", "terminating_element": null, "segregated_element": null, "method": "Periodic cells of alternating semiconductor and contact, each with two interfaces and its own orientation of the contact, which takes the strain. The learned potential PET-MAD chose each cell's endings and arrangement. Our DFT code then relaxed all but the semiconductor's middle in r²SCAN (PAW, 480 eV). A barrier joins r²SCAN's Fermi level to the bulk's HSE06 band edges through the electrostatic potential in that middle, with spin–orbit coupling in the valence edge. It and the interface energy are means of the cell's two interfaces. The interface energy is against the bulk semiconductor and the strained contact, whose strain energy is the learned potential's, at the chemical potentials given, which are in the middle of any range that is left free, and against the pure element for any added atoms. That with no reservoir has each cell at the potentials that favour it least, of those that the two crystals allow with the difference between the two mixed elements held as given. A relaxation has settled once its forces are under 0.12 eV/Å and the next step promises under 0.03 eV, or once they are under 0.35 eV/Å and two steps have gained under 0.03 eV.", "check_against_measurements": {"summary": "This method failed its comparison with measurements on such contacts. Against 47 published barriers of cleanly laid contacts on III–V crystals, nearly all pure metals and two on an antimony-covered face, it was 0.30 eV off (root mean square), and 0.19 eV too low on average. The difference between two contacts on one crystal was 0.22 eV off, which is worse than the 0.17 eV of predicting none, though the difference between two semiconductors under one metal did beat that. These compounds, the ordered alloys and interface energies are unchecked. So these values are this method's, and aren't known to be a real contact's.", "properties": {}}, "notes": ["every interface is clean and at 0 K; the search lets the outer 3 to 4 Å of each crystal mix, which for a reactive metal can take up most or all of the contact, as that may be only 11 Å thick", "the search is short and can miss the lowest arrangement, and the barriers have no image lowering or band bending", "the k-mesh is shifted to leave out the zone's centre, so states at a band's very edge aren't sampled; a negative barrier means that the Fermi level lies in the band, and its size is rough", "VASP supplied the band edges' small steps from the k-mesh to the true extrema, and the spin–orbit shift", "the two mixed elements' chemical potentials differ as the energies of formation of CdSe and CdTe do, or as nearly as the contact allows", "Cd₂SeTe is an ordered crystal, which stands for the alloy with equal parts", "a parent compound's calculated gap is 0.2 to 0.4 eV too narrow, so this crystal's is probably narrower than the real alloy's", "the comparison with measurements above has no II–VI crystal; in a separate one, electron barriers on ZnS, ZnTe and CdTe were nearly 0.4 eV too low"], "caution": "Some of these results are doubtful; see the notes after them.", "electron_barrier_eV": 0.25, "hole_barrier_eV": 0.84, "hse06_band_gap_eV": 1.1, "interface_energy_J_per_m2": 1.11, "interface_energy_with_no_reservoir_J_per_m2": 1.41, "values_are": "means over the cells", "cells_without_a_result": 0, "barrier_standard_error_eV": 0.08, "barrier_standard_error_is": "from these cells' scatter", "chemical_potentials_against_the_elements_eV": {"Cd": -0.55, "Se": -0.95, "Te": -0.55, "V": -0.9, "Pt": -0.45}, "cells": [{"contact_face": "(011)", "contact_strains_percent": [4.8, -3.4], "area_angstrom2": 101.3, "formula": "Cd40Pt63Se20Te25V32", "electron_barrier_eV": 0.16, "hole_barrier_eV": 0.94, "interface_energy_J_per_m2": 1.1, "depth_of_the_deepest_atom_whose_bonding_differs_from_the_bulks_angstrom": 3.5, "k_mesh": [4, 2, 1], "largest_force_eV_per_angstrom": 0.066, "relaxation_settled": true, "thickest_mixed_layer_angstrom": 0.0, "contact_atoms": 95, "contact_atoms_over_3.6_angstrom_from_the_semiconductors": 64, "structure_from_the_learned_potential": {"lattice_angstrom": [[4.5, 4.501, 0.0], [-13.501, 9.002, 0.0], [-0.484, -2.852, 40.036]], "species": ["Pt", "Pt", "Pt", "Pt", "Pt", "Pt", "Pt", "Pt", "V", "V", "V", "V", "V", "V", "V", "V", "Pt", "Pt", "Pt", "Pt", "Pt", "Pt", "Pt", "Te", "Te", "Te", "Te", "Te", "Cd", "Cd", "Cd", "Cd", "Cd", "Se", "Se", "Se", "Se", "Se", "Cd", "Cd", "Cd", "Cd", "Cd", "Te", "Te", "Te", "Te", "Te", "Cd", "Cd", "Cd", "Cd", "Cd", "Se", "Se", "Se", "Se", "Se", "Cd", "Cd", "Cd", "Cd", "Cd", "Te", "Te", "Te", "Te", "Te", "Cd", "Cd", "Cd", "Cd", "Cd", "Se", "Se", "Se", "Se", "Se", "Cd", "Cd", "Cd", "Cd", "Cd", "Te", "Te", "Te", "Te", "Te", "Cd", "Cd", "Cd", "Cd", "Cd", "Se", "Se", "Se", "Se", "Se", "Cd", "Cd", "Cd", "Cd", "Cd", "Te", "Te", "Te", "Te", "Te", "Pt", "Pt", "Pt", "Pt", "Pt", "Pt", "Pt", "Pt", "V", "V", "V", "V", "V", "V", "V", "V", "Pt", "Pt", "Pt", "Pt", "Pt", "Pt", "Pt", "Pt", "Pt", "Pt", "Pt", "Pt", "Pt", "Pt", "Pt", "Pt", "V", "V", "V", "V", "V", "V", "V", "V", "Pt", "Pt", "Pt", "Pt", "Pt", "Pt", "Pt", "Pt", "Pt", "Pt", "Pt", "Pt", "Pt", "Pt", "Pt", "Pt", "V", "V", "V", "V", "V", "V", "V", "V", "Pt", "Pt", "Pt", "Pt", "Pt", "Pt", "Pt", "Pt"], "cartesian_positions_angstrom": [[-5.677, 5.14, -14.393], [-6.842, 9.62, -14.336], [2.696, 5.15, -14.3], [-4.038, 9.66, -14.309], [-9.636, 9.654, -14.297], [-2.82, 5.132, -14.315], [-12.524, 9.665, -14.257], [-0.055, 5.139, -14.047], [-10.909, 11.603, -13.477], [-6.985, 7.076, -13.415], [-3.04, 2.743, -13.346], [-1.382, 7.24, -13.344], [-4.074, 7.149, -13.298], [-8.066, 11.661, -13.27], [-0.367, 2.649, -13.228], [-9.899, 7.157, -13.245], [-4.358, 4.677, -12.071], [-8.344, 8.95, -12.016], [-5.457, 8.94, -12.01], [3.937, 4.396, -11.979], [-2.687, 9.134, -11.954], [-11.175, 9.203, -11.855], [0.05, 6.442, -11.272], [1.883, 2.782, -11.034], [-1.794, 2.175, -10.964], [-2.612, 6.473, -10.97], [-6.834, 11.126, -10.921], [-6.892, 7.028, -10.738], [-9.237, 9.058, -9.48], [-4.402, 8.954, -9.46], [-4.557, 4.006, -9.396], [-13.376, 8.964, -9.39], [0.01, 4.77, -9.167], [-11.269, 9.021, -7.78], [-6.751, 4.472, -7.841], [-6.778, 9.04, -7.842], [2.338, 4.5, -7.774], [-2.318, 4.468, -7.811], [-6.75, 11.252, -6.324], [-2.25, 6.751, -6.324], [-6.75, 6.751, -6.324], [-11.251, 11.252, -6.324], [-2.25, 2.25, -6.324], [-9.0, 6.751, -4.631], [0.0, 6.751, -4.631], [-4.5, 6.751, -4.631], [-9.0, 11.252, -4.631], [0.0, 2.25, -4.631], [-9.0, 9.002, -2.94], [-4.5, 4.501, -2.94], [-4.5, 9.002, -2.94], [0.0, 0.0, -2.94], [0.0, 4.501, -2.94], [-11.251, 9.002, -1.47], [-6.75, 4.501, -1.47], [-6.75, 9.002, -1.47], [2.25, 4.501, -1.47], [-2.25, 4.501, -1.47], [-6.75, 11.252, 0.0], [-2.25, 6.751, 0.0], [-6.75, 6.751, 0.0], [-11.251, 11.252, 0.0], [-2.25, 2.25, 0.0], [-9.0, 6.751, 1.693], [0.0, 6.751, 1.693], [-4.5, 6.751, 1.693], [-9.0, 11.252, 1.693], [0.0, 2.25, 1.693], [-9.0, 9.002, 3.384], [-4.5, 4.501, 3.384], [-4.5, 9.002, 3.384], [0.0, 0.0, 3.384], [0.0, 4.501, 3.384], [-11.251, 9.002, 4.854], [-6.75, 4.501, 4.854], [-6.75, 9.002, 4.854], [2.25, 4.501, 4.854], [-2.25, 4.501, 4.854], [-6.75, 11.252, 6.324], [-2.25, 6.751, 6.324], [-6.75, 6.751, 6.324], [-11.251, 11.252, 6.324], [-2.25, 2.25, 6.324], [-8.994, 6.784, 8.042], [-0.005, 6.701, 8.027], [-4.498, 6.778, 7.974], [-8.999, 11.29, 8.04], [-0.003, 2.178, 8.028], [-4.488, 4.523, 9.609], [-4.465, 8.995, 9.685], [-0.062, 4.416, 9.702], [-8.942, 9.054, 9.729], [4.488, 4.489, 9.82], [-6.691, 4.482, 11.141], [-2.331, 4.468, 11.172], [-6.677, 9.011, 11.188], [2.167, 4.426, 11.215], [-11.19, 9.005, 11.271], [-2.778, 2.164, 12.71], [-1.923, 6.741, 12.703], [-6.93, 6.679, 12.711], [-6.239, 11.304, 12.761], [-11.188, 11.178, 12.869], [-4.397, 8.567, 13.967], [-0.299, 4.052, 13.99], [-8.51, 9.156, 14.2], [4.152, 4.638, 14.225], [-4.472, 4.679, 14.233], [-0.131, 6.56, 14.938], [-8.739, 6.563, 14.963], [-9.762, 11.214, 15.296], [-5.894, 6.794, 15.274], [-1.832, 2.247, 15.296], [-2.919, 6.802, 15.288], [1.036, 2.234, 15.352], [-6.972, 11.221, 15.35], [-9.917, 8.6, 16.539], [-5.892, 4.104, 16.523], [-3.202, 4.106, 16.547], [-7.215, 8.606, 16.552], [2.529, 4.161, 16.576], [-12.686, 8.643, 16.627], [-0.352, 4.163, 16.665], [-4.309, 8.655, 16.657], [1.155, 6.14, 17.508], [-7.298, 6.099, 17.486], [-1.637, 6.13, 17.54], [-5.588, 10.614, 17.576], [-4.454, 6.154, 17.594], [-11.183, 10.616, 17.641], [-0.496, 1.668, 17.654], [-8.408, 10.635, 17.663], [-11.364, 8.215, 18.824], [-9.684, 12.751, 18.793], [-8.577, 8.185, 18.748], [-4.622, 3.721, 18.746], [1.028, 3.754, 18.796], [-2.928, 8.231, 18.783], [-1.819, 3.743, 18.802], [-5.78, 8.208, 18.777], [2.508, 5.72, 19.928], [-0.285, 5.713, 19.923], [0.854, 1.205, 19.948], [-4.245, 10.196, 19.92], [-3.098, 5.713, 19.917], [-7.032, 10.192, 19.935], [-5.941, 5.702, 19.903], [-9.841, 10.189, 19.96], [2.377, 3.158, 21.12], [-0.432, 3.167, 21.113], [-8.316, 12.163, 21.119], [-4.386, 7.673, 21.094], [-3.251, 3.17, 21.108], [-7.201, 7.657, 21.096], [-1.558, 7.672, 21.095], [-9.996, 7.662, 21.124], [-11.333, 9.754, 22.216], [-0.642, 0.763, 22.208], [-8.496, 9.758, 22.211], [-4.586, 5.269, 22.18], [1.053, 5.266, 22.2], [-7.401, 5.259, 22.2], [-1.766, 5.27, 22.19], [-5.715, 9.76, 22.216], [-1.883, 2.712, 23.402], [-0.212, 7.224, 23.367], [0.908, 2.714, 23.389], [-8.675, 7.216, 23.38], [-3.044, 7.229, 23.354], [-6.995, 11.731, 23.399], [-5.844, 7.225, 23.377], [-9.766, 11.721, 23.379], [2.435, 4.703, 24.536], [-0.393, 4.645, 24.5], [-12.808, 9.241, 24.557], [-4.348, 9.198, 24.516], [-3.215, 4.701, 24.499], [-7.146, 9.222, 24.575], [-6.002, 4.708, 24.508], [-9.932, 9.217, 24.502]]}, "structure_relaxed_in_r2scan": {"lattice_angstrom": [[4.5, 4.501, 0.0], [-13.501, 9.002, 0.0], [-0.498, -2.849, 40.043]], "species": ["Pt", "Pt", "Pt", "Pt", "Pt", "Pt", "Pt", "Pt", "V", "V", "V", "V", "V", "V", "V", "V", "Pt", "Pt", "Pt", "Pt", "Pt", "Pt", "Pt", "Te", "Te", "Te", "Te", "Te", "Cd", "Cd", "Cd", "Cd", "Cd", "Se", "Se", "Se", "Se", "Se", "Cd", "Cd", "Cd", "Cd", "Cd", "Te", "Te", "Te", "Te", "Te", "Cd", "Cd", "Cd", "Cd", "Cd", "Se", "Se", "Se", "Se", "Se", "Cd", "Cd", "Cd", "Cd", "Cd", "Te", "Te", "Te", "Te", "Te", "Cd", "Cd", "Cd", "Cd", "Cd", "Se", "Se", "Se", "Se", "Se", "Cd", "Cd", "Cd", "Cd", "Cd", "Te", "Te", "Te", "Te", "Te", "Cd", "Cd", "Cd", "Cd", "Cd", "Se", "Se", "Se", "Se", "Se", "Cd", "Cd", "Cd", "Cd", "Cd", "Te", "Te", "Te", "Te", "Te", "Pt", "Pt", "Pt", "Pt", "Pt", "Pt", "Pt", "Pt", "V", "V", "V", "V", "V", "V", "V", "V", "Pt", "Pt", "Pt", "Pt", "Pt", "Pt", "Pt", "Pt", "Pt", "Pt", "Pt", "Pt", "Pt", "Pt", "Pt", "Pt", "V", "V", "V", "V", "V", "V", "V", "V", "Pt", "Pt", "Pt", "Pt", "Pt", "Pt", "Pt", "Pt", "Pt", "Pt", "Pt", "Pt", "Pt", "Pt", "Pt", "Pt", "V", "V", "V", "V", "V", "V", "V", "V", "Pt", "Pt", "Pt", "Pt", "Pt", "Pt", "Pt", "Pt"], "cartesian_positions_angstrom": [[-5.707, 5.135, -14.386], [-6.85, 9.623, -14.371], [2.696, 5.16, -14.33], [-4.026, 9.663, -14.333], [-9.656, 9.66, -14.284], [-2.847, 5.122, -14.329], [-12.533, 9.671, -14.259], [-0.061, 5.137, -14.091], [-10.929, 11.609, -13.468], [-6.981, 7.101, -13.417], [-3.033, 2.722, -13.364], [-1.447, 7.238, -13.36], [-4.062, 7.159, -13.28], [-8.033, 11.666, -13.264], [-0.323, 2.706, -13.22], [-9.937, 7.151, -13.246], [-4.368, 4.666, -12.088], [-8.338, 8.944, -12.016], [-5.463, 9.053, -12.019], [3.924, 4.39, -12.016], [-2.694, 9.12, -11.978], [-11.158, 9.169, -11.916], [0.021, 6.43, -11.351], [1.851, 2.763, -11.019], [-1.817, 2.185, -10.973], [-2.634, 6.467, -10.972], [-6.889, 11.151, -10.875], [-6.803, 7.023, -10.757], [-9.224, 9.019, -9.479], [-4.397, 8.996, -9.473], [-4.558, 3.969, -9.418], [-13.402, 8.983, -9.406], [0.017, 4.834, -9.164], [-11.268, 9.02, -7.778], [-6.742, 4.477, -7.831], [-6.763, 9.03, -7.814], [2.346, 4.496, -7.744], [-2.317, 4.465, -7.794], [-6.75, 11.252, -6.324], [-2.25, 6.751, -6.324], [-6.75, 6.751, -6.324], [-11.251, 11.252, -6.324], [-2.25, 2.25, -6.324], [-9.0, 6.751, -4.631], [0.0, 6.751, -4.631], [-4.5, 6.751, -4.631], [-9.0, 11.252, -4.631], [0.0, 2.25, -4.631], [-9.0, 9.002, -2.94], [-4.5, 4.501, -2.94], [-4.5, 9.002, -2.94], [0.0, 0.0, -2.94], [0.0, 4.501, -2.94], [-11.251, 9.002, -1.47], [-6.75, 4.501, -1.47], [-6.75, 9.002, -1.47], [2.25, 4.501, -1.47], [-2.25, 4.501, -1.47], [-6.75, 11.252, 0.0], [-2.25, 6.751, 0.0], [-6.75, 6.751, 0.0], [-11.251, 11.252, 0.0], [-2.25, 2.25, 0.0], [-9.0, 6.751, 1.693], [0.0, 6.751, 1.693], [-4.5, 6.751, 1.693], [-9.0, 11.252, 1.693], [0.0, 2.25, 1.693], [-9.0, 9.002, 3.384], [-4.5, 4.501, 3.384], [-4.5, 9.002, 3.384], [0.0, 0.0, 3.384], [0.0, 4.501, 3.384], [-11.251, 9.002, 4.854], [-6.75, 4.501, 4.854], [-6.75, 9.002, 4.854], [2.25, 4.501, 4.854], [-2.25, 4.501, 4.854], [-6.75, 11.252, 6.324], [-2.25, 6.751, 6.324], [-6.75, 6.751, 6.324], [-11.251, 11.252, 6.324], [-2.25, 2.25, 6.324], [-8.995, 6.783, 8.031], [-0.004, 6.715, 8.019], [-4.498, 6.777, 7.969], [-8.998, 11.295, 8.029], [-0.001, 2.19, 8.015], [-4.487, 4.532, 9.618], [-4.479, 8.995, 9.68], [-0.064, 4.43, 9.688], [-8.931, 9.057, 9.714], [4.488, 4.5, 9.801], [-6.702, 4.482, 11.114], [-2.318, 4.467, 11.15], [-6.682, 9.014, 11.174], [2.17, 4.427, 11.185], [-11.187, 9.034, 11.224], [-2.771, 2.146, 12.72], [-1.922, 6.739, 12.702], [-6.947, 6.668, 12.724], [-6.253, 11.342, 12.757], [-11.192, 11.186, 12.875], [-4.402, 8.543, 13.987], [-0.302, 4.043, 14.012], [-8.504, 9.148, 14.194], [4.183, 4.622, 14.223], [-4.472, 4.666, 14.197], [-0.12, 6.575, 14.95], [-8.741, 6.562, 14.999], [-9.755, 11.192, 15.307], [-5.897, 6.765, 15.301], [-1.83, 2.232, 15.324], [-2.897, 6.789, 15.303], [1.05, 2.223, 15.365], [-6.974, 11.234, 15.336], [-9.914, 8.584, 16.539], [-5.847, 4.096, 16.522], [-3.241, 4.11, 16.529], [-7.262, 8.575, 16.548], [2.555, 4.166, 16.565], [-12.68, 8.624, 16.612], [-0.298, 4.157, 16.686], [-4.295, 8.641, 16.677], [1.157, 6.144, 17.527], [-7.31, 6.096, 17.506], [-1.616, 6.127, 17.554], [-5.585, 10.605, 17.57], [-4.439, 6.151, 17.623], [-11.171, 10.623, 17.666], [-0.47, 1.66, 17.672], [-8.4, 10.623, 17.667], [-11.358, 8.208, 18.811], [-9.679, 12.748, 18.794], [-8.576, 8.192, 18.773], [-4.617, 3.731, 18.771], [1.041, 3.767, 18.808], [-2.921, 8.228, 18.776], [-1.818, 3.733, 18.779], [-5.79, 8.201, 18.762], [2.51, 5.728, 19.928], [-0.289, 5.721, 19.936], [0.858, 1.205, 19.954], [-4.263, 10.193, 19.924], [-3.081, 5.712, 19.923], [-7.032, 10.194, 19.938], [-5.966, 5.705, 19.908], [-9.839, 10.19, 19.962], [2.378, 3.17, 21.122], [-0.433, 3.174, 21.105], [-8.317, 12.161, 21.111], [-4.391, 7.672, 21.08], [-3.242, 3.177, 21.113], [-7.205, 7.671, 21.101], [-1.568, 7.678, 21.093], [-10.008, 7.667, 21.126], [-11.329, 9.76, 22.234], [-0.642, 0.761, 22.196], [-8.507, 9.758, 22.227], [-4.596, 5.264, 22.178], [1.045, 5.27, 22.214], [-7.407, 5.263, 22.208], [-1.775, 5.274, 22.2], [-5.72, 9.754, 22.216], [-1.883, 2.714, 23.395], [-0.241, 7.227, 23.369], [0.908, 2.728, 23.381], [-8.692, 7.224, 23.383], [-3.075, 7.236, 23.35], [-7.001, 11.732, 23.402], [-5.847, 7.232, 23.372], [-9.766, 11.738, 23.394], [2.446, 4.731, 24.539], [-0.418, 4.661, 24.514], [-12.81, 9.242, 24.559], [-4.363, 9.211, 24.523], [-3.248, 4.684, 24.486], [-7.151, 9.22, 24.566], [-6.016, 4.71, 24.518], [-9.932, 9.221, 24.538]]}}, {"contact_face": "(013)", "contact_strains_percent": [4.6, 0.7], "area_angstrom2": 101.3, "formula": "Cd40Pt60Se23Te20V30", "electron_barrier_eV": 0.48, "hole_barrier_eV": 0.62, "interface_energy_J_per_m2": 1.18, "depth_of_the_deepest_atom_whose_bonding_differs_from_the_bulks_angstrom": 4.7, "k_mesh": [4, 4, 1], "largest_force_eV_per_angstrom": 0.119, "relaxation_settled": true, "thickest_mixed_layer_angstrom": 0.0, "contact_atoms": 90, "contact_atoms_over_3.6_angstrom_from_the_semiconductors": 60, "structure_from_the_learned_potential": {"lattice_angstrom": [[-9.0, 4.501, 0.0], [-4.5, -9.002, 0.0], [-2.687, -1.008, 38.71]], "species": ["Pt", "V", "Pt", "Pt", "Pt", "V", "V", "Pt", "Pt", "Pt", "Pt", "V", "Pt", "V", "Pt", "V", "V", "V", "V", "Pt", "V", "Pt", "Pt", "Pt", "Pt", "Pt", "Pt", "Pt", "Pt", "Pt", "Se", "Se", "Se", "Se", "Cd", "Cd", "Cd", "Cd", "Cd", "Te", "Te", "Te", "Te", "Te", "Cd", "Cd", "Cd", "Cd", "Cd", "Se", "Se", "Se", "Se", "Se", "Cd", "Cd", "Cd", "Cd", "Cd", "Te", "Te", "Te", "Te", "Te", "Cd", "Cd", "Cd", "Cd", "Cd", "Se", "Se", "Se", "Se", "Se", "Cd", "Cd", "Cd", "Cd", "Cd", "Te", "Te", "Te", "Te", "Te", "Cd", "Cd", "Cd", "Cd", "Cd", "Se", "Se", "Se", "Se", "Se", "Cd", "Cd", "Cd", "Cd", "Cd", "Te", "Te", "Te", "Te", "Te", "Cd", "Cd", "Cd", "Cd", "Cd", "Se", "Se", "Se", "Se", "Pt", "Pt", "Pt", "Pt", "Pt", "Pt", "Pt", "Pt", "V", "Pt", "Pt", "V", "V", "V", "V", "Pt", "Pt", "Pt", "Pt", "V", "V", "Pt", "Pt", "V", "V", "Pt", "Pt", "V", "Pt", "Pt", "Pt", "Pt", "Pt", "Pt", "Pt", "V", "V", "V", "V", "V", "Pt", "Pt", "Pt", "Pt", "Pt", "Pt", "Pt", "Pt", "Pt", "Pt", "V", "V", "V", "V", "V", "Pt", "Pt", "Pt", "Pt", "Pt"], "cartesian_positions_angstrom": [[-8.991, -2.492, -17.576], [-9.506, -5.163, -17.521], [-3.501, -0.684, -17.514], [-6.231, -1.564, -17.531], [-7.423, -6.892, -17.546], [-1.432, -2.476, -17.49], [-7.723, 2.904, -17.471], [-11.127, -0.623, -17.521], [-5.619, 1.15, -17.505], [-8.377, 0.244, -17.493], [-11.664, -3.455, -17.471], [-4.212, -3.362, -17.446], [-0.785, 0.19, -17.417], [-6.842, -4.23, -17.417], [-4.779, -5.97, -17.398], [-9.604, -1.012, -15.502], [-3.95, 0.923, -15.487], [-5.988, -7.194, -15.413], [-12.121, -1.825, -15.413], [-6.158, 2.677, -15.38], [-6.728, -0.022, -15.401], [-2.517, -3.615, -15.338], [-8.826, 1.825, -15.323], [-7.436, -2.65, -15.318], [-8.031, -5.459, -15.292], [-2.085, -0.925, -15.214], [-4.746, -1.804, -15.221], [-10.035, -3.5, -15.174], [-5.414, -4.67, -14.932], [-12.607, -4.352, -14.839], [-8.434, -0.121, -13.644], [-5.115, 0.153, -13.571], [-1.11, 0.455, -13.475], [-3.408, -4.992, -13.453], [-7.034, 2.85, -12.805], [-6.399, -2.844, -12.841], [-2.301, -2.295, -12.798], [-6.804, -6.029, -12.729], [-11.208, -2.962, -12.654], [-9.101, -6.539, -11.089], [-8.873, -2.424, -11.098], [-9.083, 2.252, -10.962], [-4.449, -2.265, -10.913], [-4.518, -6.768, -10.836], [-8.946, -0.128, -9.413], [-4.559, 0.149, -9.409], [-0.118, -0.037, -9.21], [-9.004, -4.472, -9.18], [-4.395, -4.506, -9.196], [-11.3, -4.503, -7.789], [-11.135, -0.008, -7.793], [-6.713, -4.5, -7.781], [-6.754, 0.004, -7.842], [-2.374, 0.006, -7.792], [-6.75, 2.25, -6.324], [-11.251, -2.25, -6.324], [-6.75, -6.751, -6.324], [-6.75, -2.25, -6.324], [-2.25, -2.25, -6.324], [-4.5, 2.25, -4.631], [-9.0, -2.25, -4.631], [-4.5, -6.751, -4.631], [-4.5, -2.25, -4.631], [-9.0, 2.25, -4.631], [-9.0, -4.501, -2.94], [-9.0, 0.0, -2.94], [-4.5, -4.501, -2.94], [-4.5, 0.0, -2.94], [0.0, 0.0, -2.94], [-11.251, -4.501, -1.47], [-11.251, 0.0, -1.47], [-6.75, -4.501, -1.47], [-6.75, 0.0, -1.47], [-2.25, 0.0, -1.47], [-6.75, 2.25, 0.0], [-11.251, -2.25, 0.0], [-6.75, -6.751, 0.0], [-6.75, -2.25, 0.0], [-2.25, -2.25, 0.0], [-4.5, 2.25, 1.693], [-9.0, -2.25, 1.693], [-4.5, -6.751, 1.693], [-4.5, -2.25, 1.693], [-9.0, 2.25, 1.693], [-9.0, -4.501, 3.384], [-9.0, 0.0, 3.384], [-4.5, -4.501, 3.384], [-4.5, 0.0, 3.384], [0.0, 0.0, 3.384], [-11.251, -4.501, 4.854], [-11.251, 0.0, 4.854], [-6.75, -4.501, 4.854], [-6.75, 0.0, 4.854], [-2.25, 0.0, 4.854], [-6.75, 2.25, 6.324], [-11.251, -2.25, 6.324], [-6.75, -6.751, 6.324], [-6.75, -2.25, 6.324], [-2.25, -2.25, 6.324], [-4.536, 2.358, 7.929], [-9.006, -2.232, 8.03], [-4.491, -7.071, 8.073], [-4.446, -2.517, 8.025], [-8.977, 2.183, 8.082], [-4.677, -4.836, 9.755], [-9.704, -4.572, 9.786], [-8.519, 0.029, 9.873], [-13.004, -4.805, 10.018], [-3.354, -1.221, 10.175], [-7.118, -3.212, 10.581], [-11.054, -0.953, 10.634], [-5.773, 0.76, 10.644], [-7.153, -7.158, 10.671], [-11.038, -5.446, 12.15], [-9.199, 2.616, 12.275], [-5.422, -3.703, 12.259], [-8.332, -4.555, 12.278], [-7.755, -1.662, 12.374], [-10.437, -2.673, 12.408], [-2.261, 0.038, 12.374], [-2.834, -2.721, 12.428], [-4.449, 1.899, 12.412], [-4.122, -8.043, 12.472], [-5.037, -0.889, 12.438], [-7.257, 0.961, 12.523], [-9.841, 0.066, 12.556], [-6.062, -6.203, 12.566], [-3.491, -5.365, 12.595], [-9.446, -5.533, 14.527], [-7.329, -7.415, 14.54], [-5.524, 0.705, 14.553], [-8.195, -0.276, 14.606], [-11.512, -3.803, 14.572], [-3.428, -1.094, 14.574], [-7.626, 2.562, 14.594], [-10.905, -1.15, 14.631], [-8.832, -2.891, 14.585], [-0.788, -0.219, 14.597], [-6.743, -4.642, 14.592], [-4.607, -6.56, 14.656], [-6.08, -1.97, 14.625], [-4.057, -3.788, 14.652], [-10.294, 1.604, 14.68], [-12.663, -4.926, 16.746], [-9.942, -4.045, 16.722], [-7.241, -3.139, 16.761], [-4.538, -2.237, 16.778], [-1.856, -1.327, 16.769], [-5.171, -4.898, 16.81], [-2.431, -3.996, 16.822], [-8.74, 1.419, 16.816], [-6.081, 2.307, 16.768], [-7.893, -5.792, 16.748], [-6.633, -0.398, 16.867], [-3.968, 0.513, 16.837], [-5.798, -7.607, 16.863], [-12.05, -2.216, 16.907], [-9.344, -1.309, 16.902], [-7.185, 1.218, 18.926], [-4.474, 2.125, 18.907], [-6.331, -5.992, 18.919], [-3.609, -5.084, 18.937], [-9.893, 0.309, 18.961], [-4.29, -7.821, 19.0], [-10.515, -2.392, 19.027], [-7.743, -1.476, 19.008], [-5.021, -0.568, 19.036], [-2.416, 0.308, 19.048], [-5.717, -3.268, 19.092], [-2.998, -2.349, 19.097], [-9.296, 3.041, 19.066], [-11.098, -5.052, 19.047], [-8.423, -4.142, 19.079]]}, "structure_relaxed_in_r2scan": {"lattice_angstrom": [[-9.0, 4.501, 0.0], [-4.5, -9.002, 0.0], [-2.617, -1.077, 38.78]], "species": ["Pt", "V", "Pt", "Pt", "Pt", "V", "V", "Pt", "Pt", "Pt", "Pt", "V", "Pt", "V", "Pt", "V", "V", "V", "V", "Pt", "V", "Pt", "Pt", "Pt", "Pt", "Pt", "Pt", "Pt", "Pt", "Pt", "Se", "Se", "Se", "Se", "Cd", "Cd", "Cd", "Cd", "Cd", "Te", "Te", "Te", "Te", "Te", "Cd", "Cd", "Cd", "Cd", "Cd", "Se", "Se", "Se", "Se", "Se", "Cd", "Cd", "Cd", "Cd", "Cd", "Te", "Te", "Te", "Te", "Te", "Cd", "Cd", "Cd", "Cd", "Cd", "Se", "Se", "Se", "Se", "Se", "Cd", "Cd", "Cd", "Cd", "Cd", "Te", "Te", "Te", "Te", "Te", "Cd", "Cd", "Cd", "Cd", "Cd", "Se", "Se", "Se", "Se", "Se", "Cd", "Cd", "Cd", "Cd", "Cd", "Te", "Te", "Te", "Te", "Te", "Cd", "Cd", "Cd", "Cd", "Cd", "Se", "Se", "Se", "Se", "Pt", "Pt", "Pt", "Pt", "Pt", "Pt", "Pt", "Pt", "V", "Pt", "Pt", "V", "V", "V", "V", "Pt", "Pt", "Pt", "Pt", "V", "V", "Pt", "Pt", "V", "V", "Pt", "Pt", "V", "Pt", "Pt", "Pt", "Pt", "Pt", "Pt", "Pt", "V", "V", "V", "V", "V", "Pt", "Pt", "Pt", "Pt", "Pt", "Pt", "Pt", "Pt", "Pt", "Pt", "V", "V", "V", "V", "V", "Pt", "Pt", "Pt", "Pt", "Pt"], "cartesian_positions_angstrom": [[-8.963, -2.492, -17.582], [-9.456, -5.146, -17.531], [-3.522, -0.664, -17.537], [-6.264, -1.535, -17.567], [-7.396, -6.926, -17.548], [-1.497, -2.457, -17.485], [-7.719, 2.921, -17.551], [-11.097, -0.654, -17.537], [-5.619, 1.191, -17.546], [-8.382, 0.27, -17.562], [-11.653, -3.457, -17.505], [-4.206, -3.347, -17.451], [-0.78, 0.204, -17.456], [-6.795, -4.21, -17.422], [-4.755, -5.992, -17.446], [-9.443, -0.904, -15.518], [-4.098, 0.92, -15.491], [-5.953, -7.22, -15.431], [-12.082, -1.793, -15.45], [-6.156, 2.748, -15.422], [-6.753, 0.008, -15.394], [-2.479, -3.63, -15.372], [-8.792, 1.863, -15.409], [-7.432, -2.675, -15.32], [-8.007, -5.467, -15.32], [-2.06, -0.865, -15.26], [-4.747, -1.79, -15.298], [-10.044, -3.434, -15.184], [-5.401, -4.674, -15.059], [-12.611, -4.29, -14.869], [-8.427, -0.038, -13.586], [-5.1, 0.062, -13.541], [-1.106, 0.473, -13.445], [-3.437, -4.976, -13.475], [-7.037, 2.852, -12.832], [-6.371, -2.873, -12.842], [-2.277, -2.287, -12.847], [-6.88, -6.028, -12.758], [-11.198, -2.937, -12.658], [-9.132, -6.573, -11.048], [-8.851, -2.418, -11.084], [-9.089, 2.272, -10.94], [-4.411, -2.285, -10.898], [-4.529, -6.751, -10.825], [-8.94, -0.111, -9.393], [-4.559, 0.118, -9.373], [-0.118, -0.012, -9.178], [-9.001, -4.48, -9.163], [-4.381, -4.514, -9.156], [-11.297, -4.5, -7.78], [-11.117, -0.008, -7.778], [-6.709, -4.5, -7.774], [-6.754, 0.0, -7.831], [-2.374, 0.004, -7.778], [-6.75, 2.25, -6.324], [-11.251, -2.25, -6.324], [-6.75, -6.751, -6.324], [-6.75, -2.25, -6.324], [-2.25, -2.25, -6.324], [-4.5, 2.25, -4.631], [-9.0, -2.25, -4.631], [-4.5, -6.751, -4.631], [-4.5, -2.25, -4.631], [-9.0, 2.25, -4.631], [-9.0, -4.501, -2.94], [-9.0, 0.0, -2.94], [-4.5, -4.501, -2.94], [-4.5, 0.0, -2.94], [0.0, 0.0, -2.94], [-11.251, -4.501, -1.47], [-11.251, 0.0, -1.47], [-6.75, -4.501, -1.47], [-6.75, 0.0, -1.47], [-2.25, 0.0, -1.47], [-6.75, 2.25, 0.0], [-11.251, -2.25, 0.0], [-6.75, -6.751, 0.0], [-6.75, -2.25, 0.0], [-2.25, -2.25, 0.0], [-4.5, 2.25, 1.693], [-9.0, -2.25, 1.693], [-4.5, -6.751, 1.693], [-4.5, -2.25, 1.693], [-9.0, 2.25, 1.693], [-9.0, -4.501, 3.384], [-9.0, 0.0, 3.384], [-4.5, -4.501, 3.384], [-4.5, 0.0, 3.384], [0.0, 0.0, 3.384], [-11.251, -4.501, 4.854], [-11.251, 0.0, 4.854], [-6.75, -4.501, 4.854], [-6.75, 0.0, 4.854], [-2.25, 0.0, 4.854], [-6.75, 2.25, 6.324], [-11.251, -2.25, 6.324], [-6.75, -6.751, 6.324], [-6.75, -2.25, 6.324], [-2.25, -2.25, 6.324], [-4.526, 2.374, 7.935], [-9.032, -2.217, 8.067], [-4.481, -7.13, 8.047], [-4.466, -2.565, 8.002], [-8.963, 2.146, 8.104], [-4.787, -4.96, 9.745], [-9.694, -4.542, 9.783], [-8.398, -0.058, 9.923], [-13.012, -4.831, 10.037], [-3.408, -1.249, 10.189], [-7.076, -3.294, 10.635], [-11.144, -0.076, 10.604], [-5.715, 0.712, 10.624], [-7.111, -7.278, 10.655], [-10.984, -5.505, 12.144], [-9.068, 2.565, 12.302], [-5.366, -3.796, 12.271], [-8.327, -4.634, 12.292], [-7.721, -1.741, 12.412], [-10.388, -2.737, 12.479], [-2.167, -0.042, 12.454], [-2.724, -2.792, 12.376], [-4.383, 1.831, 12.466], [-4.011, -8.064, 12.473], [-4.975, -0.937, 12.504], [-7.105, 0.89, 12.559], [-9.761, -0.041, 12.605], [-6.068, -6.343, 12.579], [-3.336, -5.433, 12.568], [-9.368, -5.581, 14.587], [-7.275, -7.474, 14.585], [-5.448, 0.671, 14.607], [-8.109, -0.299, 14.63], [-11.446, -3.84, 14.644], [-3.374, -1.177, 14.576], [-7.547, 2.528, 14.611], [-10.848, -1.172, 14.667], [-8.723, -2.943, 14.63], [-0.665, -0.246, 14.617], [-6.691, -4.716, 14.603], [-4.547, -6.578, 14.654], [-6.036, -2.047, 14.652], [-3.996, -3.844, 14.616], [-10.232, 1.562, 14.663], [-12.585, -4.983, 16.782], [-9.859, -4.087, 16.779], [-7.166, -3.215, 16.798], [-4.454, -2.326, 16.789], [-1.776, -1.398, 16.794], [-5.081, -4.975, 16.803], [-2.318, -4.061, 16.808], [-8.649, 1.352, 16.828], [-6.012, 2.231, 16.803], [-7.825, -5.884, 16.777], [-6.541, -0.479, 16.902], [-3.886, 0.432, 16.891], [-5.722, -7.674, 16.88], [-11.984, -2.288, 16.913], [-9.256, -1.368, 16.916], [-7.084, 1.149, 18.97], [-4.379, 2.061, 18.964], [-6.242, -6.058, 18.954], [-3.556, -5.143, 18.948], [-9.823, 0.259, 18.973], [-4.166, -7.868, 19.048], [-10.459, -2.438, 19.067], [-7.725, -1.547, 19.062], [-4.969, -0.624, 19.091], [-2.308, 0.254, 19.097], [-5.651, -3.312, 19.123], [-2.924, -2.406, 19.13], [-9.21, 2.972, 19.098], [-11.02, -5.127, 19.088], [-8.337, -4.213, 19.133]]}}, {"contact_face": "(101)", "contact_strains_percent": [2.3, -5.1], "area_angstrom2": 81.0, "formula": "Cd37Pt49Se17Te18V20", "electron_barrier_eV": 0.27, "hole_barrier_eV": 0.83, "interface_energy_J_per_m2": 1.23, "rough_electron_barriers_at_the_semiconductors_upper_and_lower_faces_from_the_field_in_its_middle_eV": [0.56, -0.03], "k_mesh": [4, 4, 1], "largest_force_eV_per_angstrom": 0.07, "relaxation_settled": true, "thickest_mixed_layer_angstrom": 0.0, "contact_atoms": 69, "contact_atoms_over_3.6_angstrom_from_the_semiconductors": 40, "structure_from_the_learned_potential": {"lattice_angstrom": [[-9.0, 0.0, 0.0], [-4.5, -9.002, 0.0], [-3.618, -2.632, 40.126]], "species": ["Pt", "Pt", "Pt", "Pt", "Pt", "V", "V", "V", "V", "V", "Pt", "Pt", "Pt", "Pt", "Pt", "Pt", "Pt", "Pt", "Pt", "Pt", "Se", "Cd", "Cd", "Cd", "Cd", "Te", "Te", "Te", "Te", "Cd", "Cd", "Cd", "Cd", "Se", "Se", "Se", "Se", "Cd", "Cd", "Cd", "Cd", "Te", "Te", "Te", "Te", "Cd", "Cd", "Cd", "Cd", "Se", "Se", "Se", "Se", "Cd", "Cd", "Cd", "Cd", "Te", "Te", "Te", "Te", "Cd", "Cd", "Cd", "Cd", "Se", "Se", "Se", "Se", "Cd", "Cd", "Cd", "Cd", "Te", "Te", "Te", "Te", "Cd", "Cd", "Cd", "Cd", "Se", "Se", "Se", "Se", "Cd", "Cd", "Cd", "Cd", "Cd", "Te", "Te", "Pt", "Pt", "Pt", "Pt", "Pt", "Pt", "Pt", "Pt", "Pt", "V", "V", "V", "V", "V", "Pt", "Pt", "Pt", "Pt", "Pt", "Pt", "Pt", "Pt", "Pt", "Pt", "V", "V", "V", "V", "V", "Pt", "Pt", "Pt", "Pt", "Pt", "Pt", "Pt", "Pt", "Pt", "Pt", "V", "V", "V", "V", "V", "Pt", "Pt", "Pt", "Pt", "Pt"], "cartesian_positions_angstrom": [[-4.984, 0.005, -16.591], [-4.97, -3.597, -16.583], [-9.464, -5.421, -16.578], [-9.457, -1.776, -16.508], [-4.954, -7.227, -16.515], [-3.252, -5.372, -15.64], [-7.747, -3.637, -15.661], [-7.751, -0.003, -15.568], [-7.729, -7.196, -15.541], [-3.232, -1.807, -15.559], [-6.006, -5.397, -14.793], [-10.508, -3.61, -14.79], [-10.452, -7.142, -14.791], [-5.946, -1.864, -14.798], [-1.488, 0.0, -14.684], [-8.56, -9.005, -13.916], [-4.041, -3.68, -13.864], [-8.54, -5.319, -13.861], [-4.084, -7.094, -13.822], [-8.58, -1.924, -13.826], [-6.83, -0.011, -13.281], [-11.138, -5.382, -12.646], [-6.632, -3.629, -12.648], [-6.778, -7.188, -12.622], [-2.276, -1.814, -12.624], [-4.448, -6.715, -11.024], [-8.945, -2.284, -11.026], [-9.11, -6.686, -10.98], [-4.612, -2.314, -10.984], [-8.965, -0.0, -9.36], [-4.576, -0.0, -9.297], [-4.463, -4.48, -9.224], [-8.962, -4.516, -9.225], [-2.224, -4.502, -7.783], [-6.724, -4.5, -7.782], [-6.781, -0.0, -7.793], [-2.263, 0.0, -7.879], [-11.251, -6.751, -6.324], [-6.75, -6.751, -6.324], [-6.75, -2.25, -6.324], [-2.25, -2.25, -6.324], [-9.0, -6.751, -4.631], [-4.5, -6.751, -4.631], [-4.5, -2.25, -4.631], [-9.0, -2.25, -4.631], [-9.0, -4.501, -2.94], [-4.5, -4.501, -2.94], [-4.5, 0.0, -2.94], [0.0, 0.0, -2.94], [-2.25, -4.501, -1.47], [-6.75, -4.501, -1.47], [-6.75, 0.0, -1.47], [-2.25, 0.0, -1.47], [-11.251, -6.751, 0.0], [-6.75, -6.751, 0.0], [-6.75, -2.25, 0.0], [-2.25, -2.25, 0.0], [-9.0, -6.751, 1.693], [-4.5, -6.751, 1.693], [-4.5, -2.25, 1.693], [-9.0, -2.25, 1.693], [-9.0, -4.501, 3.384], [-4.5, -4.501, 3.384], [-4.5, 0.0, 3.384], [0.0, 0.0, 3.384], [-2.25, -4.501, 4.854], [-6.75, -4.501, 4.854], [-6.75, 0.0, 4.854], [-2.25, 0.0, 4.854], [-11.251, -6.751, 6.324], [-6.75, -6.751, 6.324], [-6.75, -2.25, 6.324], [-2.25, -2.25, 6.324], [-8.992, -6.846, 7.989], [-4.51, -6.703, 7.974], [-4.502, -2.238, 8.06], [-9.001, -2.34, 8.036], [-0.088, -0.012, 9.587], [-4.761, -4.494, 9.728], [-4.287, -0.028, 9.806], [-8.944, -4.651, 9.725], [-11.274, -8.642, 10.927], [-2.302, -4.513, 11.022], [-6.611, -8.723, 11.292], [-6.836, -4.615, 11.317], [-12.021, -6.596, 12.584], [-7.661, -0.827, 12.988], [-6.074, -6.389, 13.186], [-10.504, -4.051, 13.434], [-1.609, -0.866, 13.595], [-5.557, -2.881, 13.722], [-8.99, -7.377, 13.932], [-4.098, -4.839, 14.668], [-4.209, -7.845, 14.768], [-4.21, -0.89, 14.784], [-8.673, -2.568, 14.8], [-10.875, -6.23, 15.389], [-6.891, -7.896, 15.559], [-6.77, -4.442, 15.541], [-6.813, -0.712, 15.682], [-2.336, -2.684, 15.643], [-0.505, -0.782, 16.44], [-9.47, -4.441, 16.443], [-5.141, -6.242, 16.532], [-4.949, -2.709, 16.514], [-9.448, -8.03, 16.598], [-3.262, -4.59, 17.356], [-12.283, -7.923, 17.421], [-7.75, -2.625, 17.418], [-3.245, -0.84, 17.413], [-7.731, -6.137, 17.416], [-5.805, -0.833, 18.251], [-10.318, -2.692, 18.212], [-5.8, -4.406, 18.294], [-10.264, -6.226, 18.25], [-5.856, -8.045, 18.238], [-8.601, -0.825, 19.117], [-4.078, -2.65, 19.115], [-8.583, -4.424, 19.19], [-4.131, -6.232, 19.241], [-8.581, -8.037, 19.189], [-2.383, -0.861, 20.056], [-6.897, -2.616, 20.08], [-2.402, -4.441, 20.057], [-6.872, -6.23, 20.092], [-11.392, -8.033, 20.06], [-4.946, -0.855, 20.918], [-9.463, -2.631, 20.887], [-4.958, -4.403, 20.956], [-9.456, -6.229, 20.915], [-4.967, -8.055, 20.904], [-7.757, -0.837, 21.787], [-3.251, -2.632, 21.793], [-7.746, -4.424, 21.807], [-3.251, -6.23, 21.802], [-7.753, -8.052, 21.769], [-1.554, -0.844, 22.718], [-6.05, -2.618, 22.763], [-10.553, -4.416, 22.713], [-6.038, -6.23, 22.718], [-10.54, -8.062, 22.7]]}, "structure_relaxed_in_r2scan": {"lattice_angstrom": [[-9.0, 0.0, 0.0], [-4.5, -9.002, 0.0], [-3.576, -2.595, 40.071]], "species": ["Pt", "Pt", "Pt", "Pt", "Pt", "V", "V", "V", "V", "V", "Pt", "Pt", "Pt", "Pt", "Pt", "Pt", "Pt", "Pt", "Pt", "Pt", "Se", "Cd", "Cd", "Cd", "Cd", "Te", "Te", "Te", "Te", "Cd", "Cd", "Cd", "Cd", "Se", "Se", "Se", "Se", "Cd", "Cd", "Cd", "Cd", "Te", "Te", "Te", "Te", "Cd", "Cd", "Cd", "Cd", "Se", "Se", "Se", "Se", "Cd", "Cd", "Cd", "Cd", "Te", "Te", "Te", "Te", "Cd", "Cd", "Cd", "Cd", "Se", "Se", "Se", "Se", "Cd", "Cd", "Cd", "Cd", "Te", "Te", "Te", "Te", "Cd", "Cd", "Cd", "Cd", "Se", "Se", "Se", "Se", "Cd", "Cd", "Cd", "Cd", "Cd", "Te", "Te", "Pt", "Pt", "Pt", "Pt", "Pt", "Pt", "Pt", "Pt", "Pt", "V", "V", "V", "V", "V", "Pt", "Pt", "Pt", "Pt", "Pt", "Pt", "Pt", "Pt", "Pt", "Pt", "V", "V", "V", "V", "V", "Pt", "Pt", "Pt", "Pt", "Pt", "Pt", "Pt", "Pt", "Pt", "Pt", "V", "V", "V", "V", "V", "Pt", "Pt", "Pt", "Pt", "Pt"], "cartesian_positions_angstrom": [[-5.079, 0.005, -16.575], [-5.083, -3.621, -16.546], [-9.551, -5.445, -16.55], [-9.543, -1.812, -16.492], [-5.053, -7.238, -16.498], [-3.378, -5.396, -15.546], [-7.848, -3.661, -15.589], [-7.86, -0.021, -15.61], [-7.832, -7.205, -15.517], [-3.347, -1.84, -15.55], [-6.053, -5.411, -14.744], [-10.576, -3.649, -14.762], [-10.531, -7.188, -14.764], [-6.03, -1.839, -14.782], [-1.587, -0.024, -14.706], [-8.627, -9.021, -13.854], [-4.128, -3.639, -13.804], [-8.617, -5.374, -13.813], [-4.16, -7.194, -13.819], [-8.664, -1.879, -13.83], [-6.823, -0.02, -13.234], [-11.233, -5.392, -12.655], [-6.735, -3.64, -12.662], [-6.794, -7.206, -12.637], [-2.284, -1.834, -12.647], [-4.45, -6.719, -11.006], [-8.946, -2.282, -11.007], [-9.125, -6.691, -10.979], [-4.629, -2.31, -10.996], [-8.936, -0.0, -9.322], [-4.543, -0.002, -9.281], [-4.449, -4.466, -9.221], [-8.948, -4.528, -9.218], [-2.212, -4.505, -7.78], [-6.709, -4.495, -7.778], [-6.753, -0.001, -7.782], [-2.237, -0.0, -7.868], [-11.251, -6.751, -6.324], [-6.75, -6.751, -6.324], [-6.75, -2.25, -6.324], [-2.25, -2.25, -6.324], [-9.0, -6.751, -4.631], [-4.5, -6.751, -4.631], [-4.5, -2.25, -4.631], [-9.0, -2.25, -4.631], [-9.0, -4.501, -2.94], [-4.5, -4.501, -2.94], [-4.5, 0.0, -2.94], [0.0, 0.0, -2.94], [-2.25, -4.501, -1.47], [-6.75, -4.501, -1.47], [-6.75, 0.0, -1.47], [-2.25, 0.0, -1.47], [-11.251, -6.751, 0.0], [-6.75, -6.751, 0.0], [-6.75, -2.25, 0.0], [-2.25, -2.25, 0.0], [-9.0, -6.751, 1.693], [-4.5, -6.751, 1.693], [-4.5, -2.25, 1.693], [-9.0, -2.25, 1.693], [-9.0, -4.501, 3.384], [-4.5, -4.501, 3.384], [-4.5, 0.0, 3.384], [0.0, 0.0, 3.384], [-2.25, -4.501, 4.854], [-6.75, -4.501, 4.854], [-6.75, 0.0, 4.854], [-2.25, 0.0, 4.854], [-11.251, -6.751, 6.324], [-6.75, -6.751, 6.324], [-6.75, -2.25, 6.324], [-2.25, -2.25, 6.324], [-8.989, -6.867, 7.983], [-4.508, -6.718, 7.962], [-4.501, -2.248, 8.054], [-8.995, -2.369, 8.034], [-0.09, -0.03, 9.562], [-4.714, -4.51, 9.724], [-4.306, -0.046, 9.821], [-8.902, -4.691, 9.736], [-11.284, -8.614, 10.912], [-2.268, -4.508, 11.021], [-6.61, -8.743, 11.263], [-6.783, -4.626, 11.305], [-12.015, -6.555, 12.617], [-7.754, -0.753, 12.962], [-6.034, -6.398, 13.19], [-10.568, -3.97, 13.449], [-1.614, -0.804, 13.631], [-5.699, -2.787, 13.844], [-8.976, -7.276, 13.945], [-4.12, -4.747, 14.739], [-4.223, -7.833, 14.796], [-4.2, -0.833, 14.8], [-8.682, -2.569, 14.797], [-10.896, -6.175, 15.4], [-6.899, -7.881, 15.589], [-6.778, -4.43, 15.609], [-6.82, -0.726, 15.656], [-2.332, -2.635, 15.681], [-0.502, -0.779, 16.456], [-9.494, -4.428, 16.46], [-5.164, -6.233, 16.516], [-4.898, -2.679, 16.569], [-9.492, -8.028, 16.576], [-3.258, -4.566, 17.387], [-12.275, -7.91, 17.415], [-7.756, -2.625, 17.45], [-3.269, -0.8, 17.429], [-7.729, -6.134, 17.445], [-5.829, -0.82, 18.252], [-10.328, -2.66, 18.243], [-5.804, -4.4, 18.32], [-10.27, -6.214, 18.279], [-5.845, -8.011, 18.271], [-8.614, -0.805, 19.106], [-4.079, -2.634, 19.147], [-8.598, -4.405, 19.186], [-4.138, -6.221, 19.237], [-8.61, -8.017, 19.19], [-2.407, -0.825, 20.058], [-6.912, -2.604, 20.097], [-2.421, -4.43, 20.06], [-6.902, -6.221, 20.11], [-11.408, -8.018, 20.047], [-4.971, -0.833, 20.9], [-9.488, -2.606, 20.862], [-4.974, -4.408, 20.953], [-9.485, -6.208, 20.911], [-4.973, -8.027, 20.899], [-7.788, -0.819, 21.772], [-3.292, -2.613, 21.755], [-7.788, -4.408, 21.821], [-3.266, -6.223, 21.808], [-7.808, -8.026, 21.781], [-1.608, -0.81, 22.69], [-6.094, -2.609, 22.724], [-10.592, -4.386, 22.681], [-6.095, -6.222, 22.709], [-10.581, -8.049, 22.68]]}}, {"contact_face": "(011)", "contact_strains_percent": [3.7, -6.2], "area_angstrom2": 60.8, "formula": "Cd24Pt41Se12Te15V20", "electron_barrier_eV": 0.11, "hole_barrier_eV": 0.98, "interface_energy_J_per_m2": 0.95, "k_mesh": [4, 4, 1], "largest_force_eV_per_angstrom": 0.098, "relaxation_settled": true, "thickest_mixed_layer_angstrom": 0.0, "contact_atoms": 61, "contact_atoms_over_3.6_angstrom_from_the_semiconductors": 40, "structure_from_the_learned_potential": {"lattice_angstrom": [[4.5, 4.501, 0.0], [-9.0, 4.501, 0.0], [4.691, -2.076, 40.459]], "species": ["Pt", "Pt", "Pt", "Pt", "Pt", "V", "V", "V", "V", "V", "Pt", "Pt", "Pt", "Pt", "Pt", "Pt", "Te", "Te", "Te", "Cd", "Cd", "Cd", "Se", "Se", "Se", "Cd", "Cd", "Cd", "Te", "Te", "Te", "Cd", "Cd", "Cd", "Se", "Se", "Se", "Cd", "Cd", "Cd", "Te", "Te", "Te", "Cd", "Cd", "Cd", "Se", "Se", "Se", "Cd", "Cd", "Cd", "Te", "Te", "Te", "Cd", "Cd", "Cd", "Se", "Se", "Se", "Cd", "Cd", "Cd", "Te", "Te", "Te", "Pt", "Pt", "Pt", "Pt", "Pt", "V", "V", "V", "V", "V", "Pt", "Pt", "Pt", "Pt", "Pt", "Pt", "Pt", "Pt", "Pt", "Pt", "V", "V", "V", "V", "V", "Pt", "Pt", "Pt", "Pt", "Pt", "Pt", "Pt", "Pt", "Pt", "Pt", "V", "V", "V", "V", "V", "Pt", "Pt", "Pt", "Pt", "Pt"], "cartesian_positions_angstrom": [[-7.846, 3.984, -14.528], [2.966, 3.968, -14.501], [-5.121, 3.973, -14.498], [-2.411, 3.981, -14.478], [0.266, 3.967, -14.442], [-2.218, 6.49, -13.506], [-3.899, 1.999, -13.428], [-1.219, 1.915, -13.399], [1.418, 1.879, -13.396], [-4.936, 6.4, -13.397], [1.735, 4.542, -12.126], [-4.538, 8.807, -12.08], [-6.316, 4.365, -12.082], [-0.9, 4.802, -12.066], [-3.623, 4.489, -12.066], [0.112, 2.389, -11.108], [-6.229, 6.822, -10.884], [-2.51, 2.32, -10.831], [-2.372, 6.591, -10.776], [-4.605, 4.444, -9.455], [-0.005, 4.418, -9.311], [0.041, 0.337, -9.306], [-6.729, 4.496, -7.811], [2.261, 4.509, -7.812], [-2.32, 4.492, -7.809], [-2.25, 6.751, -6.324], [-6.75, 6.751, -6.324], [-2.25, 2.25, -6.324], [0.0, 6.751, -4.631], [-4.5, 6.751, -4.631], [0.0, 2.25, -4.631], [-4.5, 4.501, -2.94], [0.0, 0.0, -2.94], [0.0, 4.501, -2.94], [-6.75, 4.501, -1.47], [2.25, 4.501, -1.47], [-2.25, 4.501, -1.47], [-2.25, 6.751, 0.0], [-6.75, 6.751, 0.0], [-2.25, 2.25, 0.0], [0.0, 6.751, 1.693], [-4.5, 6.751, 1.693], [0.0, 2.25, 1.693], [-4.5, 4.501, 3.384], [0.0, 0.0, 3.384], [0.0, 4.501, 3.384], [-6.75, 4.501, 4.854], [2.25, 4.501, 4.854], [-2.25, 4.501, 4.854], [-2.25, 6.751, 6.324], [-6.75, 6.751, 6.324], [-2.25, 2.25, 6.324], [0.002, 6.749, 8.036], [-4.503, 6.806, 8.016], [-0.001, 2.209, 8.024], [-4.463, 4.549, 9.664], [-0.011, 4.46, 9.684], [-4.507, 9.002, 9.78], [-6.708, 4.576, 11.172], [-2.239, 4.499, 11.17], [2.206, 4.485, 11.248], [-1.887, 6.846, 12.668], [-2.637, 2.194, 12.738], [2.162, 2.304, 12.841], [-4.343, 4.88, 13.978], [-4.228, 8.835, 14.189], [-0.377, 4.32, 14.214], [-4.596, 2.401, 14.945], [-2.82, 6.708, 15.276], [0.78, 2.198, 15.295], [-5.583, 6.767, 15.343], [-1.936, 2.258, 15.357], [1.038, 4.822, 16.581], [-7.071, 4.757, 16.604], [-1.636, 4.791, 16.608], [3.691, 4.788, 16.656], [-4.351, 4.766, 16.667], [-1.359, 7.241, 17.564], [-3.185, 2.756, 17.678], [2.206, 2.773, 17.694], [-4.084, 7.237, 17.688], [-0.479, 2.753, 17.704], [2.464, 5.14, 18.917], [-8.329, 5.125, 18.865], [-0.231, 5.156, 18.855], [-5.642, 5.115, 18.876], [-2.932, 5.138, 18.899], [-2.638, 7.619, 20.041], [-4.446, 3.126, 20.055], [-5.351, 7.623, 20.058], [-1.756, 3.13, 20.06], [0.943, 3.136, 20.068], [-6.909, 5.633, 21.251], [-4.212, 5.63, 21.262], [-0.606, 1.13, 21.255], [-1.507, 5.633, 21.255], [1.186, 5.632, 21.272], [2.384, 3.516, 22.392], [-3.912, 8.019, 22.385], [-0.322, 3.515, 22.39], [-5.719, 3.518, 22.395], [-3.019, 3.518, 22.397], [-2.771, 6.025, 23.596], [-0.074, 6.025, 23.594], [-5.462, 6.028, 23.592], [-1.862, 1.516, 23.586], [0.833, 1.52, 23.592], [-7.0, 4.018, 24.779], [-4.304, 4.033, 24.766], [3.811, 4.005, 24.766], [-1.603, 4.01, 24.769], [1.093, 4.003, 24.76]]}, "structure_relaxed_in_r2scan": {"lattice_angstrom": [[4.5, 4.501, 0.0], [-9.0, 4.501, 0.0], [4.728, -2.07, 40.462]], "species": ["Pt", "Pt", "Pt", "Pt", "Pt", "V", "V", "V", "V", "V", "Pt", "Pt", "Pt", "Pt", "Pt", "Pt", "Te", "Te", "Te", "Cd", "Cd", "Cd", "Se", "Se", "Se", "Cd", "Cd", "Cd", "Te", "Te", "Te", "Cd", "Cd", "Cd", "Se", "Se", "Se", "Cd", "Cd", "Cd", "Te", "Te", "Te", "Cd", "Cd", "Cd", "Se", "Se", "Se", "Cd", "Cd", "Cd", "Te", "Te", "Te", "Cd", "Cd", "Cd", "Se", "Se", "Se", "Cd", "Cd", "Cd", "Te", "Te", "Te", "Pt", "Pt", "Pt", "Pt", "Pt", "V", "V", "V", "V", "V", "Pt", "Pt", "Pt", "Pt", "Pt", "Pt", "Pt", "Pt", "Pt", "Pt", "V", "V", "V", "V", "V", "Pt", "Pt", "Pt", "Pt", "Pt", "Pt", "Pt", "Pt", "Pt", "Pt", "V", "V", "V", "V", "V", "Pt", "Pt", "Pt", "Pt", "Pt"], "cartesian_positions_angstrom": [[-7.82, 3.969, -14.51], [2.983, 3.949, -14.514], [-5.111, 3.949, -14.511], [-2.402, 3.949, -14.507], [0.263, 3.942, -14.426], [-2.185, 6.45, -13.521], [-3.903, 1.968, -13.456], [-1.244, 1.86, -13.44], [1.409, 1.86, -13.428], [-4.89, 6.375, -13.395], [1.738, 4.532, -12.156], [-4.538, 8.818, -12.076], [-6.318, 4.404, -12.119], [-0.862, 4.889, -11.961], [-3.605, 4.416, -12.09], [0.091, 2.424, -11.137], [-6.234, 6.839, -10.903], [-2.505, 2.284, -10.835], [-2.5, 6.634, -10.84], [-4.647, 4.41, -9.513], [-0.031, 4.41, -9.253], [0.049, 0.356, -9.323], [-6.739, 4.494, -7.796], [2.272, 4.513, -7.782], [-2.354, 4.506, -7.778], [-2.25, 6.751, -6.324], [-6.75, 6.751, -6.324], [-2.25, 2.25, -6.324], [0.0, 6.751, -4.631], [-4.5, 6.751, -4.631], [0.0, 2.25, -4.631], [-4.5, 4.501, -2.94], [0.0, 0.0, -2.94], [0.0, 4.501, -2.94], [-6.75, 4.501, -1.47], [2.25, 4.501, -1.47], [-2.25, 4.501, -1.47], [-2.25, 6.751, 0.0], [-6.75, 6.751, 0.0], [-2.25, 2.25, 0.0], [0.0, 6.751, 1.693], [-4.5, 6.751, 1.693], [0.0, 2.25, 1.693], [-4.5, 4.501, 3.384], [0.0, 0.0, 3.384], [0.0, 4.501, 3.384], [-6.75, 4.501, 4.854], [2.25, 4.501, 4.854], [-2.25, 4.501, 4.854], [-2.25, 6.751, 6.324], [-6.75, 6.751, 6.324], [-2.25, 2.25, 6.324], [0.001, 6.747, 8.023], [-4.502, 6.793, 8.003], [-0.001, 2.205, 8.009], [-4.463, 4.543, 9.666], [-0.03, 4.455, 9.672], [-4.512, 8.994, 9.766], [-6.715, 4.576, 11.151], [-2.245, 4.496, 11.15], [2.195, 4.454, 11.206], [-1.89, 6.86, 12.689], [-2.667, 2.149, 12.734], [2.162, 2.286, 12.855], [-4.316, 4.892, 14.013], [-4.289, 8.873, 14.214], [-0.416, 4.324, 14.222], [-4.598, 2.393, 14.959], [-2.83, 6.759, 15.307], [0.773, 2.25, 15.315], [-5.597, 6.757, 15.361], [-1.936, 2.197, 15.329], [1.024, 4.841, 16.592], [-7.096, 4.778, 16.605], [-1.589, 4.831, 16.614], [3.694, 4.804, 16.675], [-4.375, 4.789, 16.702], [-1.365, 7.253, 17.581], [-3.2, 2.76, 17.649], [2.189, 2.776, 17.71], [-4.097, 7.251, 17.72], [-0.503, 2.768, 17.718], [2.472, 5.158, 18.918], [-8.316, 5.141, 18.885], [-0.229, 5.168, 18.885], [-5.636, 5.122, 18.891], [-2.92, 5.137, 18.891], [-2.615, 7.621, 20.035], [-4.42, 3.131, 20.041], [-5.347, 7.641, 20.059], [-1.753, 3.134, 20.062], [0.945, 3.143, 20.069], [-6.932, 5.626, 21.256], [-4.236, 5.62, 21.252], [-0.635, 1.124, 21.262], [-1.539, 5.618, 21.266], [1.16, 5.624, 21.266], [2.425, 3.521, 22.392], [-3.866, 8.019, 22.368], [-0.278, 3.519, 22.398], [-5.67, 3.516, 22.382], [-2.977, 3.519, 22.398], [-2.768, 6.015, 23.612], [-0.063, 6.01, 23.595], [-5.463, 6.007, 23.583], [-1.856, 1.505, 23.594], [0.828, 1.501, 23.594], [-6.998, 3.987, 24.749], [-4.294, 4.009, 24.754], [3.824, 3.971, 24.749], [-1.582, 3.995, 24.764], [1.109, 3.99, 24.767]]}}], "notes_on_the_results": {"notes": ["in cells 1 and 4 the two interfaces together are rich in the semiconductor's anions, as the search could choose among a face's endings and add atoms; a real contact with fewer to draw on could have another barrier", "at electron barriers under 0.14 eV the Fermi level is inside r²SCAN's own conduction band, whose electrons may hold the barrier up", "the search could add or remove atoms at the chemical potentials given, as if from a reservoir, and the interface energy includes what that gained; had the two crystals been their only source, with pure elements left over or the alloy's proportions shifted, the same cells would give 1.41 J/m², or less if those elements reacted in turn", "along (001) this ordered alloy is a stack of pure planes, and the search tried only three of each face's four endings, so which parent compound's layer meets the contact, and a surplus of up to a plane, may come from that limit or from only a slight preference"]}, "run_times": ["structure search with the learned potential PET-MAD, 6 runs (112 to 180 atoms): 508 to 1,351 s each on 16 vCPUs (AMD EPYC, Intel Xeon).", "r²SCAN relaxation in our DFT code, 2 runs (173 to 180 atoms): 534 to 590 s each on 60 vCPUs (Intel Xeon).", "r²SCAN single point in our DFT code (180 atoms): 420 s on 60 vCPUs (AMD EPYC).", "r²SCAN single point in our DFT code, 2 runs (141 to 173 atoms): 226 to 408 s each on 60 vCPUs (AMD EPYC, Intel Xeon).", "r²SCAN relaxation in our DFT code, 2 runs (112 to 141 atoms): 221 to 678 s each on 16 vCPUs (AMD EPYC).", "r²SCAN single point in our DFT code (112 atoms): 282 s on 16 vCPUs (Intel Xeon)."]}